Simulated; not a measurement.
{"step": "CH3CCH* → CH3CC* + H*", "face": "hexagonal MoSi₂(10-11)", "about": "Part of a network of reactions for the thermal atomic layer deposition of MoSi2 on itself. The slab was cut from the crystal at rev-vdW-DF2's lattice (a = 4.612, c = 6.600 Å), and is 6.8 Å thick, with its lowest 45% of atoms held and Si outermost. In rev-vdW-DF2 it had the lowest surface energy, by only 0.7%, of 24 endings of 6 low-index faces that aren't polar, each in its smallest cell, at chemical potentials midway between those of the film's equilibria with its two neighbouring solids. In rev-vdW-DF2's tests of this slab with Cl, CO and an adatom, a finer k-mesh than the energies' moved an energy of adsorption by up to 0.02 eV (1.5%), a wider cell (where the site was the same) by 0.02 eV (1.3%), and more held layers by 0.03 eV (2.0%), where the percentages are of those energies' mean size. The solid MoSi2 of a cycle's reactions is the usual form, against which this one's static energy is +0.028 eV an atom in rev-vdW-DF2. The film is taken to be this form of the crystal, though it may grow in another, or be amorphous.", "method": "Plane-wave PAW DFT in our DFT code. rev-vdW-DF2 made the structures and vibrations, from starts that learned potentials proposed, and r²SCAN+rVV10, optB88-vdW and RPBE are single points on those structures. optB88-vdW is close kin to rev-vdW-DF2, so their agreement shows little, and RPBE has no dispersion, so it binds large fragments too weakly. A star marks what is adsorbed. Each fragment is alone in its cell on a clean face, where a film that grows is crowded and rough. Energies are electronic, with no zero-point energy unless they say so. The slab is Mo18Si42, with its lowest 27 atoms held, in a cell of 1.07 nm² by 22.5 Å, with a dipole correction. Its k-mesh is 2×2 shifted for structures and 3×3 for energies, which are extrapolated from a Gaussian smearing of 0.2 eV. Each energy had a search for lower electronic states. rev-vdW-DF2's also tested for a magnet, and the other methods have spin only where it found one. Wavenumbers are with the slab held still, so by the reduced mass the stretch of a bond to one of its atoms is too low, by up to about half where that atom is much the lighter. Reactants and products are each at their lowest found, and apart, from runs that aren't among those timed here. Free molecules and solids were relaxed in rev-vdW-DF2 too, in cells and meshes of their own, and each method has one cutoff for them and the slab. Atoms count as bonded within 1.22 times the sum of their covalent radii plus 0.1 Å, and hollows of different stacking aren't told apart.", "search": "The learned potential PET-MAD began 18 scans and 40 guesses with the bonds half made, and refined the lowest, which it also tried at 24 other places. Another learned potential climbed from 32 copies of the lowest tops. DFT tried 2 of the lowest paths, and a lower one may exist. Moves between sites and conformers are taken to be faster than the step. One calculator jumped between all these structures, which is the likely cause of any warning on its trajectory's energy.", "known_errors": ["Against 15 barriers of small molecules on Ru, Rh, Ir and NiAl, derived from measurements (three are those of functionals that match molecular beams, one of them RPBE), the mean absolute error was 0.41 eV (46% of the mean size) in rev-vdW-DF2, 0.50 (55%) in r²SCAN+rVV10, 0.35 (39%) in optB88-vdW and 0.16 (18%) in RPBE. On average rev-vdW-DF2 put the 7 from the gas 0.56 eV (77%) too low, the 5 splittings on the surface 0.29 eV (31%) too low and the 3 recombinations 0.28 eV (22%) too high. In rev-vdW-DF2, 29 differences between them of over 0.2 eV (0.87 on average) were 58% off, and 86% had the right sign. So rev-vdW-DF2 missed our pass mark (0.2 eV and 25%, with differences under 50% off and 85% right in sign). RPBE met it. Trends between faces are barely tested. No measured case had a halogen, a precursor or a large ligand, or was on Mo or a silicide.", "A random 162 steps were searched again on PET-MAD alone, about three times as hard and from another seed. In rev-vdW-DF2 its top was over 0.1 eV lower (about 14% of a typical barrier) in 24, and that much higher in 11. Only 10 of the lower ones were converged saddles that lead to the products, and those were at most 0.5 eV lower.", "As a test of the program alone, VASP made r²SCAN+rVV10 single points on the same structures for 1099 steps of smaller fragments without spin. Its barriers differed from our DFT code's by a mean 0.004 eV (0.6% of their mean size), and by at most 0.03."], "outcome": "The top is a saddle that was converged on DFT's forces, with a negative curvature along its mode. DFT relaxations from its two sides gave the structures before and after it. Those could stop at 0.05 eV/Å, so either may be a shelf and no true minimum.", "top_above_the_reactants_eV": {"rev-vdW-DF2": 1.49, "r²SCAN+rVV10": 1.66, "optB88-vdW": 1.55, "RPBE": 1.62, "range": "0.17 eV, 11% of their mean size (0.17 eV without RPBE)"}, "top_above_the_free_molecule_eV": {"rev-vdW-DF2": -1.14, "r²SCAN+rVV10": -1.19, "optB88-vdW": -1.01, "RPBE": -0.09, "range": "1.10 eV, 128% of their mean size (0.18 eV without RPBE)", "signs": "agree"}, "reaction_energy_eV": {"rev-vdW-DF2": 0.22, "r²SCAN+rVV10": 0.18, "optB88-vdW": 0.24, "RPBE": 0.42, "range": "0.24 eV, 91% of their mean size (0.06 eV without RPBE)", "signs": "agree"}, "rates": {"about": "By transition-state theory, at kT/h over the highest in free energy of the top and the two sides, with no tunnelling, diffusion or count of equivalent paths. Where two fragments meet, a constant is per site, and is to be multiplied by both coverages. The adsorbate's atoms vibrate harmonically on a rigid slab, with imaginary modes and those under 50 cm⁻¹ raised to that, which understates the entropy of what is loosely bound.", "°C": [200, 300, 400], "forward": {"rev-vdW-DF2_zero_point_change_to_the_top_eV": -0.18, "rev-vdW-DF2_prefactor_over_the_top_at_300_°C_per_s": "9.5e+12", "log10_rate_constant_per_s": {"rev-vdW-DF2": [-1.1, 1.4, 3.2], "r²SCAN+rVV10": [-2.9, -0.1, 1.9], "optB88-vdW": [-1.8, 0.9, 2.7], "RPBE": [-2.5, 0.3, 2.2], "range": [1.8, 1.5, 1.3], "range_without_RPBE": [1.8, 1.5, 1.3]}}, "backward": {"rev-vdW-DF2_zero_point_change_to_the_top_eV": -0.06, "rev-vdW-DF2_prefactor_over_the_top_at_300_°C_per_s": "1.2e+13", "log10_rate_constant_per_s": {"rev-vdW-DF2": [0.1, 2.5, 4.1], "r²SCAN+rVV10": [-2.2, 0.6, 2.5], "optB88-vdW": [-0.4, 2.0, 3.7], "RPBE": [0.9, 3.1, 4.6], "range": [3.1, 2.5, 2.1], "range_without_RPBE": [2.3, 1.9, 1.6]}}, "from_the_gas": {"about": "Of an ideal gas that is trapped at every collision, and then either leaves or takes this step, on 15 sites a nm².", "collisions_per_site_and_s_at_10_Pa": [13000.0, 12000.0, 11000.0], "log10_chance_per_collision": {"rev-vdW-DF2": [0.0, 0.0, 0.0], "r²SCAN+rVV10": [0.0, 0.0, 0.0], "optB88-vdW": [0.0, 0.0, 0.0], "RPBE": [-3.2, -3.5, -3.6], "range": [3.2, 3.5, 3.6], "range_without_RPBE": [0.0, 0.0, 0.0]}}}, "in_rev-vdW-DF2": {"apart": {"CH3CCH*": "C to 1 Mo and 1 Si (×2)", "CH3CC*": "C to 1 Mo and 2 Si; C to 1 Mo and 1 Si", "H*": "H to 1 Mo and 1 Si"}, "along_the_path": {"before": {"eV_against_the_top_on_the_structures_mesh": -0.3, "parting_C1–H2_Å": 1.16, "bonded": "C to 2 Mo and 1 Si; H to 1 Mo; C to 1 Mo and 1 Si"}, "top": {"eV_against_the_top_on_the_structures_mesh": 0.0, "parting_C1–H2_Å": 1.63, "bonded": "C to 2 Mo and 1 Si; H to 1 Mo; C to 1 Mo and 1 Si"}, "after": {"eV_against_the_top_on_the_structures_mesh": -0.12, "parting_C1–H2_Å": 2.16, "bonded": "C to 2 Mo and 1 Si; H to 1 Mo and 1 Si; C to 1 Mo and 1 Si"}}, "at_the_top": {"bonds_to_the_slab_Å": {"C1–Si(s)": [1.85], "C1–Mo(s)": [2.2, 2.34], "H2–Mo(s)": [1.81], "C3–Si(s)": [1.95], "C3–Mo(s)": [2.27]}, "own_bonds_Å": {"C1–C3": 1.43, "C3–C4": 1.51, "C4–H5": 1.1, "C4–H6": 1.1, "C4–H7": 1.1}, "bader_charge_e": -1.96, "bader_charges_e": {"C1": -1.1, "H2": -0.18, "C3": -0.75, "C4": 0.04, "H5": 0.01, "H6": 0.01, "H7": 0.01}, "work_function_eV": {"clean": 5.07, "with_it": 4.71}, "d_band_centre_of_the_bonded_atoms_when_clean_eV": -0.19, "largest_move_of_a_slab_atom_Å": 0.35, "wavenumbers_cm-1": "814i 146 195 207 296 383 474 521 561 705 934 991 1042 1236 1347 1405 1425 1492 2912 2967 3002", "structure_Å": "C1 0.00 0.00 0.19; H2 -0.29 -1.59 0.04; C3 -1.24 0.43 0.76; C4 -1.25 1.12 2.11; H5 -0.28 1.63 2.28; H6 -2.06 1.85 2.19; H7 -1.38 0.37 2.92; Mo(s) 0.51 -1.44 -1.58; Mo(s) -0.87 1.41 -1.25; Si(s) 1.69 0.61 -0.29; Si(s) -2.99 -0.09 0.06"}}, "notes": ["No barrier was sought between the gas and its adsorbed state."], "run_times": ["a search for a fragment's poses with the learned potential PET-MAD (67 atoms): 533 s on 16 vCPUs (Intel Xeon).", "a search for a step's saddles with the learned potential PET-MAD (67 atoms): 758 s on 16 vCPUs (AMD EPYC).", "rev-vdW-DF2 search for a saddle and its ends in our DFT code, with the learned potential PET-MAD choosing the steps (67 atoms): 236 s on 16 vCPUs (AMD EPYC).", "rev-vdW-DF2 relaxation of a slab in our DFT code (60 atoms): 35 s on 16 vCPUs (Intel Xeon).", "rev-vdW-DF2 single point on a slab in our DFT code, with a search for lower electronic states, 3 runs (60 to 67 atoms): 17 to 202 s each on 16 vCPUs (AMD EPYC).", "r²SCAN+rVV10 single point on a slab in our DFT code, with a search for lower electronic states, 2 runs (60 to 67 atoms): 61 to 67 s each on 16 vCPUs (AMD EPYC).", "optB88-vdW single point on a slab in our DFT code, with a search for lower electronic states, 2 runs (60 to 67 atoms): 43 to 101 s each on 16 vCPUs (AMD EPYC, Intel Xeon).", "RPBE single point on a slab in our DFT code, with a search for lower electronic states, 2 runs (60 to 67 atoms): 34 to 47 s each on 16 vCPUs (Intel Xeon).", "searches for saddles and their ends with a learned potential, and not DFT (67 atoms): 27 s on one shared H100.", "rev-vdW-DF2 force constants of an adsorbate by finite differences in our DFT code, 2 runs (67 atoms): 125 to 160 s each on 16 vCPUs (AMD EPYC)."]}